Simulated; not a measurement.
{"series": "NH₂, at the dangling bond that H114 leaves in a stack of HfO₂/SiO₂ on Si(001), and in stacks of the same bonding, by the channel's share of Ge", "what_changes": "the channel's share of Ge", "about": "These values are gathered from the members' own records, and the series may have further members that aren't given here. A pair of members is compared in the methods that have both. The methods disagree on it if two put it in opposite orders, each by more than any stated margin, and it's otherwise too close to tell if one is within that margin. Signs are counted likewise. A percentage is null where the mean size is within the margin. Agreement between methods doesn't show that they're right.", "quantities": [{"quantity": "the binding energy against the free atoms or radicals, in eV, with the Fermi level at mid-gap in the material that each member names", "methods_and_checks": [{"for": ["0%: a dangling bond on Si, backed by two Si and one O, with Si"], "about": "Plane-wave PAW DFT, with waves that fade out about a cutoff of 510 eV and end at 561, the one k-point (¼, ¼, ¼) and 0.01 eV of Gaussian smearing. The meta-GGA r²SCAN and the screened hybrid HSE06 each relaxed all the atoms, at a fixed lattice. The learned potential PET-MAD proposed the forms. Each defect is in its lowest held charge, and a group such as OH is whole unless a note says otherwise. A layer's band edges are calculated apart, in the same functional on a k-mesh, and lined up by the potential at its inner atoms. They are the bulk material's, and lack a thin layer's confinement, though a monolayer's are those of the lone sheet. A crystal's have r²SCAN's shift from spin–orbit coupling, which nothing else has, and a glass's lie in the tails of its bands. Against 10 measured activation energies of H₂'s reaction with dangling bonds and of the H's loss, with zero-point terms, HSE06 was 0.35 eV off on average (16% of their size). That missed our marks, but beat predicting no change between like cases. The others' mean misses were: HISS 0.36 eV (17%), r²SCAN 0.39 eV (18%). At the Si and Ge of a channel, its barriers counted from H₂ in the gas were on average 0.33 eV too low (21%), and its energies to free an H atom 0.48 eV too high (18%). Some of the measured barriers count from H₂ dissolved in the oxide, which could move that first error by 0.1 eV (6%) either way. Those are all in Si, SiGe, SiC or SiO₂, and no other material's, passivant's or step's energy was checked. r²SCAN's anharmonic X–H stretches were on average 2.6% from 12 measured ones, some of them on free surfaces. That failed our check, as it did no better between like cases than predicting no change. Against 10 measured levels of dangling bonds at Si and SiC under SiO₂, HSE06 was 0.58 eV off on average (28% of the gap). That failed our check, as it did no better between like cases than predicting no change. On Si its +1/0 levels were on average 0.31 eV too low (28%), and its 0/−1 levels 0.13 eV too high (12%). On SiC those of a C adatom over a second-layer C, which may not be the measured centre, were 2.01 eV too high (62%). Against 46 measured levels of main-group defects in bulk crystals, placed in the middle of such stacks' channels, HSE06 gave a value for 43, and was 0.13 eV off on average (7% of the gap). That missed our marks, but beat predicting no change between like cases. Against 24 measured levels of transition metals placed likewise, HSE06 was 0.18 eV off on average (13% of the gap). That passed our check. Against 9 measured levels in insulators, which are less surely assigned, HSE06 gave a value for 7, and was 0.54 eV off on average (8% of the insulator's calculated gap), mostly too low. That missed our marks, but beat predicting no change between like cases. Against 36 measured valence offsets at insulators, HSE06 was 0.73 eV off on average (36% of their size), mostly too low. That missed our marks, but beat predicting no change between like cases. HSE06's isotropic hyperfine couplings were a median of 22% from 9 measured ones. That missed our marks, but beat predicting no change between like cases. For HfO₂/SiO₂ on Si(001), the HSE06 barrier for holes from Si into amorphous SiO₂, as a mean over its interfaces, is 0.61 eV (14%) under the median of 4 laboratories' measurements. For HfO₂/SiO₂ on Si(001), the HSE06 barrier for holes from amorphous HfO₂ into amorphous SiO₂, as a mean over its interfaces, is 0.54 eV (53%) under the median of 2 laboratories' measurements. For HfO₂/SiO₂ on Si(001), the HSE06 barrier for electrons from the valence edge of Si into amorphous SiO₂, as a mean over its interfaces, is 0.63 eV (15%) under the median of 2 laboratories' measurements. "}, {"for": ["25%: a dangling bond on Si, backed by two Ge and one O, with Si₀.₇₅Ge₀.₂₅"], "about": "Plane-wave PAW DFT, with waves that fade out about a cutoff of 510 eV and end at 561, the one k-point (¼, ¼, ¼) and 0.01 eV of Gaussian smearing. The meta-GGA r²SCAN and the screened hybrid HSE06 each relaxed all the atoms, at a fixed lattice. The learned potential PET-MAD proposed the forms. Each defect is in its lowest held charge, and a group such as OH is whole unless a note says otherwise. A layer's band edges are calculated apart, in the same functional on a k-mesh, and lined up by the potential at its inner atoms. They are the bulk material's, and lack a thin layer's confinement, though a monolayer's are those of the lone sheet. A crystal's have r²SCAN's shift from spin–orbit coupling, which nothing else has, and a glass's lie in the tails of its bands. Against 10 measured activation energies of H₂'s reaction with dangling bonds and of the H's loss, with zero-point terms, HSE06 was 0.35 eV off on average (16% of their size). That missed our marks, but beat predicting no change between like cases. The others' mean misses were: HISS 0.36 eV (17%), r²SCAN 0.39 eV (18%). At the Si and Ge of a channel, its barriers counted from H₂ in the gas were on average 0.33 eV too low (21%), and its energies to free an H atom 0.48 eV too high (18%). Some of the measured barriers count from H₂ dissolved in the oxide, which could move that first error by 0.1 eV (6%) either way. Those are all in Si, SiGe, SiC or SiO₂, and no other material's, passivant's or step's energy was checked. r²SCAN's anharmonic X–H stretches were on average 2.6% from 12 measured ones, some of them on free surfaces. That failed our check, as it did no better between like cases than predicting no change. Against 10 measured levels of dangling bonds at Si and SiC under SiO₂, HSE06 was 0.58 eV off on average (28% of the gap). That failed our check, as it did no better between like cases than predicting no change. On Si its +1/0 levels were on average 0.31 eV too low (28%), and its 0/−1 levels 0.13 eV too high (12%). On SiC those of a C adatom over a second-layer C, which may not be the measured centre, were 2.01 eV too high (62%). Against 46 measured levels of main-group defects in bulk crystals, placed in the middle of such stacks' channels, HSE06 gave a value for 43, and was 0.13 eV off on average (7% of the gap). That missed our marks, but beat predicting no change between like cases. Against 24 measured levels of transition metals placed likewise, HSE06 was 0.18 eV off on average (13% of the gap). That passed our check. Against 9 measured levels in insulators, which are less surely assigned, HSE06 gave a value for 7, and was 0.54 eV off on average (8% of the insulator's calculated gap), mostly too low. That missed our marks, but beat predicting no change between like cases. Against 36 measured valence offsets at insulators, HSE06 was 0.73 eV off on average (36% of their size), mostly too low. That missed our marks, but beat predicting no change between like cases. HSE06's isotropic hyperfine couplings were a median of 22% from 9 measured ones. That missed our marks, but beat predicting no change between like cases. For HfO₂/SiO₂ on Si₀.₇₅Ge₀.₂₅(001), the HSE06 barrier for holes from amorphous HfO₂ into amorphous SiO₂, as a mean over its interfaces, is 0.54 eV (53%) under the median of 2 laboratories' measurements. "}], "members": [{"member": "0%: a dangling bond on Si, backed by two Si and one O, with Si", "note": "The stack was built round an H atom at this site, so a larger passivant may have less room than one that was there as the insulator grew.", "HSE06": 4.27, "HISS": 4.37, "r²SCAN": 4.29}, {"member": "25%: a dangling bond on Si, backed by two Ge and one O, with Si₀.₇₅Ge₀.₂₅", "note": "The stack was built round an H atom at this site, so a larger passivant may have less room than one that was there as the insulator grew.", "HSE06": 4.28, "HISS": 4.38, "r²SCAN": 4.3}], "agreement": {"margin": 0.05, "all methods": {"on_each_member's_sign": {"agree": 2, "disagree": 0}, "on_each_pair's_order": {"agree": 0, "disagree": 0, "too_close_to_tell": 1}}, "HISS against HSE06": {"on_each_member's_sign": {"agree": 2, "disagree": 0}, "on_each_pair's_order": {"agree": 0, "disagree": 0, "too_close_to_tell": 1}, "mean_difference": 0.1, "mean_absolute_difference_as_percent_of_the_mean_size": 2.3, "mean_absolute_difference_in_changes_between_members_as_percent_of_their_mean_size": null}, "r²SCAN against HSE06": {"on_each_member's_sign": {"agree": 2, "disagree": 0}, "on_each_pair's_order": {"agree": 0, "disagree": 0, "too_close_to_tell": 1}, "mean_difference": 0.02, "mean_absolute_difference_as_percent_of_the_mean_size": 0.5, "mean_absolute_difference_in_changes_between_members_as_percent_of_their_mean_size": null}}}, {"quantity": "the energy that passivation takes up, in eV, with atoms exchanged with their elements and the Fermi level at mid-gap in the material that each member names", "methods_and_checks": [{"for": ["0%: a dangling bond on Si, backed by two Si and one O, with Si"], "about": "Plane-wave PAW DFT, with waves that fade out about a cutoff of 510 eV and end at 561, the one k-point (¼, ¼, ¼) and 0.01 eV of Gaussian smearing. The meta-GGA r²SCAN and the screened hybrid HSE06 each relaxed all the atoms, at a fixed lattice. The learned potential PET-MAD proposed the forms. Each defect is in its lowest held charge, and a group such as OH is whole unless a note says otherwise. A layer's band edges are calculated apart, in the same functional on a k-mesh, and lined up by the potential at its inner atoms. They are the bulk material's, and lack a thin layer's confinement, though a monolayer's are those of the lone sheet. A crystal's have r²SCAN's shift from spin–orbit coupling, which nothing else has, and a glass's lie in the tails of its bands. Against 10 measured activation energies of H₂'s reaction with dangling bonds and of the H's loss, with zero-point terms, HSE06 was 0.35 eV off on average (16% of their size). That missed our marks, but beat predicting no change between like cases. The others' mean misses were: HISS 0.36 eV (17%), r²SCAN 0.39 eV (18%). At the Si and Ge of a channel, its barriers counted from H₂ in the gas were on average 0.33 eV too low (21%), and its energies to free an H atom 0.48 eV too high (18%). Some of the measured barriers count from H₂ dissolved in the oxide, which could move that first error by 0.1 eV (6%) either way. Those are all in Si, SiGe, SiC or SiO₂, and no other material's, passivant's or step's energy was checked. r²SCAN's anharmonic X–H stretches were on average 2.6% from 12 measured ones, some of them on free surfaces. That failed our check, as it did no better between like cases than predicting no change. Against 10 measured levels of dangling bonds at Si and SiC under SiO₂, HSE06 was 0.58 eV off on average (28% of the gap). That failed our check, as it did no better between like cases than predicting no change. On Si its +1/0 levels were on average 0.31 eV too low (28%), and its 0/−1 levels 0.13 eV too high (12%). On SiC those of a C adatom over a second-layer C, which may not be the measured centre, were 2.01 eV too high (62%). Against 46 measured levels of main-group defects in bulk crystals, placed in the middle of such stacks' channels, HSE06 gave a value for 43, and was 0.13 eV off on average (7% of the gap). That missed our marks, but beat predicting no change between like cases. Against 24 measured levels of transition metals placed likewise, HSE06 was 0.18 eV off on average (13% of the gap). That passed our check. Against 9 measured levels in insulators, which are less surely assigned, HSE06 gave a value for 7, and was 0.54 eV off on average (8% of the insulator's calculated gap), mostly too low. That missed our marks, but beat predicting no change between like cases. Against 36 measured valence offsets at insulators, HSE06 was 0.73 eV off on average (36% of their size), mostly too low. That missed our marks, but beat predicting no change between like cases. HSE06's isotropic hyperfine couplings were a median of 22% from 9 measured ones. That missed our marks, but beat predicting no change between like cases. For HfO₂/SiO₂ on Si(001), the HSE06 barrier for holes from Si into amorphous SiO₂, as a mean over its interfaces, is 0.61 eV (14%) under the median of 4 laboratories' measurements. For HfO₂/SiO₂ on Si(001), the HSE06 barrier for holes from amorphous HfO₂ into amorphous SiO₂, as a mean over its interfaces, is 0.54 eV (53%) under the median of 2 laboratories' measurements. For HfO₂/SiO₂ on Si(001), the HSE06 barrier for electrons from the valence edge of Si into amorphous SiO₂, as a mean over its interfaces, is 0.63 eV (15%) under the median of 2 laboratories' measurements. "}, {"for": ["25%: a dangling bond on Si, backed by two Ge and one O, with Si₀.₇₅Ge₀.₂₅"], "about": "Plane-wave PAW DFT, with waves that fade out about a cutoff of 510 eV and end at 561, the one k-point (¼, ¼, ¼) and 0.01 eV of Gaussian smearing. The meta-GGA r²SCAN and the screened hybrid HSE06 each relaxed all the atoms, at a fixed lattice. The learned potential PET-MAD proposed the forms. Each defect is in its lowest held charge, and a group such as OH is whole unless a note says otherwise. A layer's band edges are calculated apart, in the same functional on a k-mesh, and lined up by the potential at its inner atoms. They are the bulk material's, and lack a thin layer's confinement, though a monolayer's are those of the lone sheet. A crystal's have r²SCAN's shift from spin–orbit coupling, which nothing else has, and a glass's lie in the tails of its bands. Against 10 measured activation energies of H₂'s reaction with dangling bonds and of the H's loss, with zero-point terms, HSE06 was 0.35 eV off on average (16% of their size). That missed our marks, but beat predicting no change between like cases. The others' mean misses were: HISS 0.36 eV (17%), r²SCAN 0.39 eV (18%). At the Si and Ge of a channel, its barriers counted from H₂ in the gas were on average 0.33 eV too low (21%), and its energies to free an H atom 0.48 eV too high (18%). Some of the measured barriers count from H₂ dissolved in the oxide, which could move that first error by 0.1 eV (6%) either way. Those are all in Si, SiGe, SiC or SiO₂, and no other material's, passivant's or step's energy was checked. r²SCAN's anharmonic X–H stretches were on average 2.6% from 12 measured ones, some of them on free surfaces. That failed our check, as it did no better between like cases than predicting no change. Against 10 measured levels of dangling bonds at Si and SiC under SiO₂, HSE06 was 0.58 eV off on average (28% of the gap). That failed our check, as it did no better between like cases than predicting no change. On Si its +1/0 levels were on average 0.31 eV too low (28%), and its 0/−1 levels 0.13 eV too high (12%). On SiC those of a C adatom over a second-layer C, which may not be the measured centre, were 2.01 eV too high (62%). Against 46 measured levels of main-group defects in bulk crystals, placed in the middle of such stacks' channels, HSE06 gave a value for 43, and was 0.13 eV off on average (7% of the gap). That missed our marks, but beat predicting no change between like cases. Against 24 measured levels of transition metals placed likewise, HSE06 was 0.18 eV off on average (13% of the gap). That passed our check. Against 9 measured levels in insulators, which are less surely assigned, HSE06 gave a value for 7, and was 0.54 eV off on average (8% of the insulator's calculated gap), mostly too low. That missed our marks, but beat predicting no change between like cases. Against 36 measured valence offsets at insulators, HSE06 was 0.73 eV off on average (36% of their size), mostly too low. That missed our marks, but beat predicting no change between like cases. HSE06's isotropic hyperfine couplings were a median of 22% from 9 measured ones. That missed our marks, but beat predicting no change between like cases. For HfO₂/SiO₂ on Si₀.₇₅Ge₀.₂₅(001), the HSE06 barrier for holes from amorphous HfO₂ into amorphous SiO₂, as a mean over its interfaces, is 0.54 eV (53%) under the median of 2 laboratories' measurements. "}], "members": [{"member": "0%: a dangling bond on Si, backed by two Si and one O, with Si", "note": "The stack was built round an H atom at this site, so a larger passivant may have less room than one that was there as the insulator grew.", "HSE06": -2.79, "HISS": -3.02, "r²SCAN": -2.81}, {"member": "25%: a dangling bond on Si, backed by two Ge and one O, with Si₀.₇₅Ge₀.₂₅", "note": "The stack was built round an H atom at this site, so a larger passivant may have less room than one that was there as the insulator grew.", "HSE06": -2.8, "HISS": -3.03, "r²SCAN": -2.82}], "agreement": {"margin": 0.05, "all methods": {"on_each_member's_sign": {"agree": 2, "disagree": 0}, "on_each_pair's_order": {"agree": 0, "disagree": 0, "too_close_to_tell": 1}}, "HISS against HSE06": {"on_each_member's_sign": {"agree": 2, "disagree": 0}, "on_each_pair's_order": {"agree": 0, "disagree": 0, "too_close_to_tell": 1}, "mean_difference": -0.23, "mean_absolute_difference_as_percent_of_the_mean_size": 8.2, "mean_absolute_difference_in_changes_between_members_as_percent_of_their_mean_size": null}, "r²SCAN against HSE06": {"on_each_member's_sign": {"agree": 2, "disagree": 0}, "on_each_pair's_order": {"agree": 0, "disagree": 0, "too_close_to_tell": 1}, "mean_difference": -0.02, "mean_absolute_difference_as_percent_of_the_mean_size": 0.7, "mean_absolute_difference_in_changes_between_members_as_percent_of_their_mean_size": null}}}]}